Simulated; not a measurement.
{"formula": "Zr4N", "space_group": "Cmce", "property": "surface energy and work function", "of": {"face": "(1 1 0)", "termination": "half a plane of N, with 2 Zr at 0.97 Å beneath it as cut"}, "method": {"name": "r²SCAN on a slab", "program": "dft", "known_error": "In our r²SCAN tests, work functions were 0.2 eV too low on average and up to 0.7 (37 faces of 16 crystals), and five elements' mean surface energies within 21% of measurement; compounds' are untested."}, "notes": ["The surface stress is rough: in our test on one face of a metal, it went from 0.8 to 1.9 N/m with the mesh and the thickness.", "The cut leaves half of one plane on each side, and a face that ends in a whole plane can have very different values.", "The cut breaks 34.6 Zr–Zr (3.19 to 3.40 Å) and 8.7 Zr–N (2.24 to 2.27 Å) bonds per nm², for the two new faces together.", "The slab is bare and stoichiometric. A learned potential (PET-OMat) chose its cut and starting positions, from which r²SCAN relaxed it. A reconstruction may have been missed, and no other thickness was tried."], "caution": "Some of these results are doubtful; see the notes after them.", "values": {"surface_energy_J_per_m2": 2.06, "work_function_eV": 3.37, "tensile_surface_stress_averaged_over_directions_N_per_m": 1.3, "outer_atoms_move_out_from_slab_middle_A": {"N": -1.3}}, "structure": {"cell": {"a": 6.465, "b": 11.485, "c": 5.259}, "sites": [["Zr", "8e", 0.25, 0.0726, 0.25], ["Zr", "8f", 0, 0.1668, 0.77], ["N", "4a", 0, 0, 0]], "relaxed_in": "r²SCAN", "starting_structure": "a calculated one from the Alexandria database", "slab": {"atoms": 60, "thickness_A": 16.9, "surface_cell": {"a": 8.43, "b": 8.43, "gamma": 77.2}}}, "ground_state": {"method": "r²SCAN", "program": "dft", "energy_above_hull_meV_per_atom": 0, "magnetic_order": "none"}, "notes_on_the_results": {"notes": ["Relaxing forms new Zr–N bonds of 2.37 Å in place of severed ones.", "It moves N atoms by up to 1.5 Å, so the values are of a face that has rearranged, and may no longer end as it was cut.", "Another cut of this face gives 2.36 J/m²."]}, "run_times": {"this_property": ["The learned potential PET-OMat, first guess at the structure, which DFT may not use (10 atoms): 14 s on 4 vCPUs (AMD EPYC).", "The learned potential PET-OMat, screening and relaxations of candidate slabs, 3 runs (at most 112 atoms): from 30 s (1 face) to 6.9 min (12 faces) on 16 vCPUs (AMD EPYC), summing to 8.4 min.", "r²SCAN relaxation in a fixed cell (30 atoms, 42 k-points, cell with vacuum, 5 steps): 65 s on 4 vCPUs (Intel Xeon 6975P-C).", "r²SCAN relaxation in a fixed cell, 4 runs (cell with vacuum): from 45 s (30 atoms, 36 k-points, 5 steps) to 2.8 min (60 atoms, 25 k-points, 8 steps) on 16 vCPUs (AMD EPYC), summing to 7.5 min.", "r²SCAN single point, 2 runs: 56 s (30 atoms, 99 k-points, cell with vacuum) and 81 s (20 atoms, 588 k-points) on 4 vCPUs (AMD EPYC).", "r²SCAN single point, 7 runs: from 13 s (10 atoms, 1,053 k-points) to 2.1 min (60 atoms, 49 k-points, cell with vacuum) on 16 vCPUs (AMD EPYC), summing to 6.8 min.", "r²SCAN single point (10 atoms, 1,188 k-points): 60 s on 4 vCPUs (Intel Xeon 6975P-C).", "Together these used 6.4 vCPU-hours.", "These runs were for 5 cuts of its faces together."]}}